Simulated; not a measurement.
{"material": "amorphous Al₀.₈Y₀.₂O₁.₂₉N₀.₁₄ on 4H-SiC", "family": "amorphous insulators on GaN and silicon carbide", "design": {"channel": "4H-SiC", "host": "Al", "guest": "Y", "share": 0.2, "nitrogen": 0.1}, "what": "band alignment of amorphous Al₀.₈Y₀.₂O₁.₂₉N₀.₁₄ on 4H-SiC(0001)", "method": "The line-up is the mean of 10 stacks in r²SCAN, and the insulator's edges are the median of 6 vibrating cells in dielectric-dependent PBE0. All were quenched with the learned potential PET-MAD. The channel's edges are HSE06's, with spin–orbit coupling. The code is our DFT code, but for the channel's lattice and spin–orbit shift and the permittivity, which are VASP's. The interfaces are abrupt, with no interlayer. A stack has a gap if r²SCAN gives it over 0.3 eV at its one k-point. The others are averaged in, and the barriers are unsound if they are the majority. VASP is version 6.6.1, in our patched build r9 for the channel, and our patched build r10 for the permittivity. Stacks and cells of the glass are tested by their structures, with limits of our own, and those that fail are left out of the means. A stack fails if no chain of bonds leads through its insulator, if it holds a molecule of N₂, or if it partly crystallised. A cell of the glass fails for either of the last two reasons, and also counts as partly crystallised if neighbouring cations' bond-order vectors q₆ overlap by over 0.5 on average. One with a bond between two anions is also run in r²SCAN on 2×2×2 k-points, and fails unless it has a gap of at least 0.5 eV there. Any that fail several tests are counted under only one. The method's own check against measurements was made without these tests. PET-MAD gives forces in two ways, as the gradient of its energy and by a quicker direct prediction, which needn't agree with it. The glass alone was quenched with the gradient. The stacks, and the glasses in the method's own check against measurements, were quenched with the direct forces. On average, the middles of the stacks' films are 88% as dense as the glass. The optical permittivity is from r²SCAN in VASP.", "check_against_measurements": {"summary": "Barriers for holes were compared with 18 photoemission values from three groups, mostly of simple oxides on GaN. A change of insulator within one group's values was 0.63 eV off, against 1.03 eV for predicting no change, but among the metal oxides alone it was hardly better than predicting no change. Barriers for electrons failed the same check (1.6 eV off, no better than no change), and oxynitrides, the interface's own dipole and the other properties are unchecked.", "properties": {"barrier for holes": {"bar": "missed, with an error in a change of 0.63 eV, where 0.5 was allowed and predicting no change gives 1.03", "least_change_taken_as_resolved": "0.65 eV"}}, "failed": {"barrier for electrons": "an error in a change of 1.63 eV, against a bar of 0.50 and 1.60 for predicting no change"}}, "known_limit": "Against 12 measured cases on GaN and SiC, ten of this method's conduction edges were within about 0.8 eV, as often high as low. MgO's was about 3 eV too low, and that of an oxide of Al and Ti 1.5 eV too high. So a change in the barrier for electrons between insulators was no better than predicting none.", "caveats": ["By our own rule, a cell is partly crystallised if its cations' strongest Bragg peak is over half a perfect crystal's. Glassy ones have 0.15 to 0.4 of it, and some lie between.", "The hybrid's gaps of these glasses can miss those of real films by about 2 eV either way. Silica's is 9.9 eV against a measured 8.9 (Afanas'ev and Stesmans, 2000), and MgO's barriers on GaN are 2.3 eV for holes and 0.1 for electrons, against a measured 1.2 and 2.8 (Supardan and colleagues, 2019)."], "against_photoemission": "This very pair wasn't compared. In the check's Al₂O₃ on 4H-SiC, the insulator's conduction edge over the channel's valence edge is 0.82 eV below one group's measured value, and the barrier for holes is 0.71 eV above one group's measured value. Nitrogen moves the valence edge, and this design may miss by another amount.", "percent_of_stacks_with_a_gap": 100.0, "channel_gap_ev": 3.137, "values": {"electron_barrier_ev": 1.018, "hole_barrier_ev": 2.101, "insulator_gap_ev": 6.256, "density_g_cm3": 3.499, "optical_permittivity": 3.098}, "standard_errors_of_sampling": {"electron_barrier_ev": 0.074, "hole_barrier_ev": 0.133, "insulator_gap_ev": 0.148, "density_g_cm3": 0.029, "optical_permittivity": 0.021}, "tests_of_the_structures": {"stacks": {"calculated": 10, "passed": 10}, "cells_of_the_glass": {"calculated": 6, "passed": 6}}, "definitions": "The barrier for holes is the channel's valence edge less the insulator's, and that for electrons is the insulator's conduction edge less the channel's. By our own rule, the glass's valence edge passes over one filled level for every 20 anions, which in oxides usually puts it 0.2 to 0.7 eV under the highest, and with nitrogen can put it further. Its conduction edge passes over up to as many empty levels that are spread over fewer than ten atoms.", "run_times": ["r²SCAN and HSE06 on the channel's crystal in our DFT code (8 atoms): 8 s on 16 vCPUs (Intel Xeon).", "melt and quench of the insulator on the channel with PET-MAD, 10 runs (289 atoms): 666 to 1,833 s each on 16 vCPUs (AMD EPYC, Intel Xeon).", "r²SCAN relaxation of the stack in our DFT code, 10 runs (385 atoms): 175 to 347 s each on 16 vCPUs (Intel Xeon).", "melt, quench and vibrations of the glass with PET-MAD, on its energy's gradient, 6 runs (119 atoms): 2,764 to 5,544 s each on 4 vCPUs (AMD EPYC, Intel Xeon).", "r²SCAN relaxation of the glass in our DFT code, 6 runs (119 atoms): 81 to 229 s each on 16 vCPUs (AMD EPYC, Intel Xeon).", "levels of the glass in our DFT code, once with HSE06 and twice with dielectric-dependent PBE0, 6 runs (119 atoms): 150 to 513 s each on 16 vCPUs (AMD EPYC, Intel Xeon)."]}